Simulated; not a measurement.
{"formula": "NdMg12", "space_group": "I4/mmm", "property": "plasma frequency and Fermi velocity", "method": {"name": "r²SCAN", "program": "Our DFT code and BoltzTraP2 26.3.1", "known_error": "In our tests on 28 metals, its plasma frequencies missed the measured ones by 13% in the median and were mostly too high, most of all in the magnets Fe and FeSn, at 1.7 and 2.6 times the measured."}, "notes": ["BoltzTraP2 interpolated the bands from 1188 irreducible k-points. The sums over the Fermi surface are at 300 K, without spin–orbit coupling. The plasma frequency is Drude's, unscreened. All electrons are taken to have one mean free path λ, which isn't calculated. Correlations that make electrons heavier are left out.", "The remaining notes are on the crystal's structure and ground state.", "Nd is calculated as trivalent, with its 4f electrons held in the core, so their moment and levels are left out. Its PAW file is pslibrary's, regenerated with an added f projector that was set by agreement with VASP."], "structure": {"cell": {"a": 10.266, "c": 5.89}, "sites": [["Nd", "2a", 0, 0, 0], ["Mg", "8f", 0.25, 0.25, 0.25], ["Mg", "8i", 0.3518, 0, 0], ["Mg", "8j", 0.2873, 0.5, 0]], "relaxed_in": "r²SCAN", "starting_structure": "a measured one from the Crystallography Open Database"}, "values": {"plasma_frequency_eV": 4.27, "rms_fermi_velocity_1e5_m_per_s": 7.02, "resistivity_times_mean_free_path_1e-16_ohm_m2": 20.4, "lowest_plasma_frequency_eV": 3.58, "highest_plasma_frequency_eV": 5.4, "resistivity_times_mean_free_path_along_best_axis_1e-16_ohm_m2": 13.8, "resistivity_times_mean_free_path_along_worst_axis_1e-16_ohm_m2": 26.9}, "ground_state": {"method": "r²SCAN", "program": "our DFT code", "energy_above_hull_meV_per_atom": 0, "magnetic_order_without_4f_moments": "none"}, "notes_on_the_results": {"notes": ["The plasma frequency is 3.58 eV in the ab plane and 5.40 along c, with a root mean square of 4.27. On their own k-mesh, these sums have 0.34 states per eV and atom at the Fermi level.", "The resistivity times λ is 26.9 × 10⁻¹⁶ Ω m² in the ab plane and 13.8 along c, with a harmonic mean of 20.4."]}, "run_times": {"this_property": ["Our DFT code, r²SCAN single point with band energies, 9 runs (13 atoms, 160 k-points): from 7 s (bands at 36 k-points) to 42 s (bands at 1,188 k-points) on 16 vCPUs (AMD EPYC), summing to 2.7 min.", "BoltzTraP2, band interpolation and Boltzmann transport, 5 runs (13 atoms): from 8 s (6 bands, 36 irreducible k-points) to 19 s (7 bands, 1,188 irreducible k-points) on 4 vCPUs (AMD EPYC), summing to 54 s.", "Together these used 47 vCPU-minutes."]}}